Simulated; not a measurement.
{"property": "core-level binding energies and their shifts (XPS)", "surface": "bare Ir(111)", "species": "MgCp2 (bis(cyclopentadienyl)magnesium), after a reaction on the surface. It is split into C5H5Mg (bonded to the surface's Ir) and C5H5 (bonded to the surface's Ir). Within the adsorbate 5 Mg–C bonds opened.", "structure_from": "r²SCAN+rVV10 in our DFT code relaxed it, after a search with a learned potential. That search was for the whole adsorbate and met this product on the way, so other products may lie lower, and the barrier to it wasn't calculated. In that functional it lies at -3.81 eV from the clean slab and the free adsorbate.", "series": ["Core levels of the products of the adsorption of the compounds MCp2 on bare Ir(111), changing the central atom M", "Core levels of the products of the adsorption of MgCp2 on the close-packed faces of bare metals, changing the metal"], "slab": "The slab was cut from the bulk crystal, with 4 atomic layers. The lowest 2 are held at the bulk's places. Here its cell has 64 Ir, Mg, 10 C and 10 H in all, on 1.02 nm², which makes 0.98 of the added species per nm².", "definition": "A binding energy is the energy that takes one electron out of that atom's core shell, with the other electrons relaxed and the nuclei held, as in the main line of an X-ray photoelectron spectrum (XPS). It counts from the Fermi level. For a shift from a gas, the clean face's work function is added. A shift is this line less the other, so that a positive one is a higher binding energy. Its initial-state part is the change in the depth of the shell's Kohn–Sham level without a hole, and its final-state part is the rest, which is negative where the hole is better screened. Satellites, multiplets and vibrations are left out.", "method": "Plane-wave PAW DFT in VASP 6.6.1, in r²SCAN, RPBE and PBEsol, all on that one structure, with a cutoff of 450 eV, real-space projectors, Gaussian smearing of 0.15 eV, a shifted 3×3 mesh, and the Coulomb kernel cut off across the vacuum. The PAW files are Ir, Mg_GW, C and H. Each energy is the difference of two self-consistent total energies, with and without the hole (ΔSCF). The hole is spherical and has no spin, and the rest of the core is frozen. The runs have no spin. The electron goes to the Fermi level. Our own classical correction, for a charge and its mirror image with the calculated dipole, takes out the repulsion of the hole's periodic images. Charges are Bader's, from critic2, and count the hole's own. They're only a rough guide to a shift, since a hole makes its atom's basin swell, and the border between two atoms of one element moves easily. So a species' gain of Bader electrons overstates what the hole draws from the slab, most of all where its atom is bonded to the surface. A bond here is a distance within about 0.4 Å of the sum of two covalent radii.", "scale": "The calculation gives only differences, so each functional is made to match one measured line of each element, which no shift depends on: Mg 2p3/2 at 49.5 eV from the Fermi level in magnesium (as given by the X-Ray Data Booklet); C 1s at 290.84 eV in CH4 gas (as given by Wang and Chong, 2025); Ir 4f7/2 at 60.8 eV from the Fermi level in iridium (as given by the X-Ray Data Booklet).", "known_errors": "Our lab check was on faces of metals, clean and with atoms or small molecules. r²SCAN missed 19 measured shifts of the substrate's own top atoms by 0.07 eV on average, or 20% of their mean size (RPBE by 0.06 eV and PBEsol by 0.06 eV), and by 0.1 at most, and had the right sign in 15 of the 15 of 0.2 eV or more. It missed 34 binding energies by 0.20 eV on average, or 0.05% (RPBE by 0.26 eV and PBEsol by 0.27 eV), and by 0.7 at most. In a change of those from one species or surface to another it missed by 0.29 eV, or 23% of the changes' mean size. That met our own marks. It had no case like this one, with such a species on this sort of substrate, so these values' errors may be larger. The scale of Mg is set in a metallic crystal, and carries over to other materials less well. On such scales r²SCAN's binding energies of gases were off from measurements by -0.1 to +0.1 eV for Sn, -1.2 to -0.3 eV for Ti, -1.1 to -0.3 eV for Cr, +0.3 to +0.4 eV for Fe and +0.2 to +0.9 eV for Co (at most 0.3%), and no other element was tested. A distance between such a line and another element's has that error too, and shifts between like compounds should be surer. On the molecules by which we chose the PAW files, r²SCAN's shifts differed on average from those of all-electron PySCF, whose whole core relaxes, by 0.29 eV for Mg (12%; 4 molecules; 0.07 eV in the final-state part alone) and 0.05 eV for C (1%; 10 molecules; 0.03 eV in the final-state part alone). No all-electron calculation has tested the frozen core of Ir. In tests on Al, Cu or Ru, a line moved by 0.02 eV on average and 0.07 at most with the holes twice as far apart, at the same coverage (6 holes, in PBEsol); by 0.01 eV on average and 0.02 at most with a finer k-mesh (6 holes, in PBEsol); by 0.04 eV on average and 0.14 at most with a cutoff of 600 eV and exact projectors (6 holes, in r²SCAN). At the top of a tall species the holes' distance moved one by 0.11 eV. No thicker slab of a metal was tested. No shift of a surface species from a free molecule was checked against measurements, and such a one also has the error of the face's vacuum level. The lines are for this coverage, and include the field of the species in the other cells. In three PBEsol tests outside metals, a quarter of the coverage moved a line by 0.14 to 0.37 eV, or 14 to 27% of the species' change to the vacuum level. A line also depends on its structure: bonds 0.02 Å shorter moved one molecule's Hf 4f by 0.22 eV.", "substrate": {"about": "Its own lines are of a hole in a supercell of 64 atoms of the bulk crystal, at the slab's calculated lattice. The scales' crystals have lattices of their own, so even a pure metal's line can differ a little from the one that sets its scale.", "binding_energy_eV": {"Ir 4f7/2": {"r²SCAN": 60.81, "RPBE": 60.81, "PBEsol": 60.81}}, "clean_face's_work_function_eV": {"r²SCAN": 5.56, "RPBE": 5.35, "PBEsol": 5.64}, "work_function_with_the_species_in_r²SCAN_eV": 4.67}, "lines": [{"line": "Mg 2p3/2", "atom": "Mg1", "which_is": "Mg in C5H5Mg, bonded to 5 C, and to 3 Ir of the surface", "atoms_like_it_with_itself": 1, "bond_lengths_ang": {"C": [2.33, 2.33, 2.33, 2.33, 2.34], "surface Ir": [2.71, 2.74, 2.83]}, "height_over_the_clean_face's_outermost_heavy_atom_ang": 2.3, "binding_energy_eV": {"r²SCAN": 49.55, "RPBE": 49.56, "PBEsol": 49.45}, "shifts": [{"from": "free MgCp2's Mg bonded to 10 C", "eV": {"r²SCAN": -1.55, "RPBE": -1.61, "PBEsol": -1.41}, "initial-state_part_in_r²SCAN_eV": 0.91, "final-state_part_in_r²SCAN_eV": -2.46}], "in_r²SCAN": {"bader_charge_without_and_with_the_hole_e": [1.57, 1.62], "species'_gain_of_bader_electrons_with_the_hole": 0.91, "correction_for_the_hole's_images_already_included_eV": -0.04}}, {"line": "C 1s", "atom": "C2", "which_is": "C in C5H5, bonded to H and 2 C, and to Ir of the surface", "atoms_like_it_with_itself": 5, "bond_lengths_ang": {"H": [1.08], "C": [1.43, 1.49], "surface Ir": [2.19]}, "height_over_the_clean_face's_outermost_heavy_atom_ang": 2.2, "binding_energy_eV": {"r²SCAN": 284.18, "RPBE": 284.22, "PBEsol": 284.31}, "shifts": [{"from": "free MgCp2's C bonded to H, 2 C and Mg", "eV": {"r²SCAN": -0.22, "RPBE": -0.32, "PBEsol": -0.13}, "initial-state_part_in_r²SCAN_eV": 2.5, "final-state_part_in_r²SCAN_eV": -2.72}], "in_r²SCAN": {"bader_charge_without_and_with_the_hole_e": [-0.11, -1.15], "species'_gain_of_bader_electrons_with_the_hole": 0.86, "range_of_the_like_atoms'_initial-state_shifts_from_this_one_eV": [-0.39, 0.04], "correction_for_the_hole's_images_already_included_eV": -0.01}}, {"line": "C 1s", "atom": "C3", "which_is": "C in C5H5Mg, bonded to H, 2 C and Mg", "atoms_like_it_with_itself": 5, "bond_lengths_ang": {"H": [1.08], "C": [1.42, 1.42], "Mg": [2.33]}, "height_over_the_clean_face's_outermost_heavy_atom_ang": 4.3, "doubt": "The hole draws much of an electron from the slab, although it lies over 4 Å above the surface. That state may be weak in a spectrum, whose main line would then lie higher.", "binding_energy_eV": {"r²SCAN": 284.05, "RPBE": 284.09, "PBEsol": 284.12}, "shifts": [{"from": "free MgCp2's C bonded to H, 2 C and Mg", "eV": {"r²SCAN": -0.35, "RPBE": -0.45, "PBEsol": -0.32}, "initial-state_part_in_r²SCAN_eV": 1.19, "final-state_part_in_r²SCAN_eV": -1.54}], "in_r²SCAN": {"bader_charge_without_and_with_the_hole_e": [-0.23, -1.29], "species'_gain_of_bader_electrons_with_the_hole": 0.52, "correction_for_the_hole's_images_already_included_eV": -0.22}}, {"line": "Ir 4f7/2", "atom": "Ir4", "which_is": "surface Ir bonded to 9 Ir, and to 2 C of the species", "atoms_like_it_with_itself": 2, "bond_lengths_ang": {"Ir": "2.71 to 2.82", "species C": [2.19, 2.21]}, "height_over_the_clean_face's_outermost_heavy_atom_ang": 0.2, "binding_energy_eV": {"r²SCAN": 60.62, "RPBE": 60.62, "PBEsol": 60.62}, "shifts": [{"from": "the substrate's own line", "eV": {"r²SCAN": -0.19, "RPBE": -0.19, "PBEsol": -0.19}, "initial-state_part_in_r²SCAN_eV": -0.37, "final-state_part_in_r²SCAN_eV": 0.18}], "in_r²SCAN": {"bader_charge_without_and_with_the_hole_e": [0.05, -0.11], "correction_for_the_hole's_images_already_included_eV": 0.0}}, {"line": "Ir 4f7/2", "atom": "Ir5", "which_is": "surface Ir bonded to 9 Ir, and to Mg of the species", "atoms_like_it_with_itself": 3, "bond_lengths_ang": {"Ir": "2.68 to 2.76", "species Mg": [2.83]}, "height_over_the_clean_face's_outermost_heavy_atom_ang": 0.0, "binding_energy_eV": {"r²SCAN": 60.3, "RPBE": 60.31, "PBEsol": 60.32}, "shifts": [{"from": "the substrate's own line", "eV": {"r²SCAN": -0.51, "RPBE": -0.5, "PBEsol": -0.49}, "initial-state_part_in_r²SCAN_eV": -0.54, "final-state_part_in_r²SCAN_eV": 0.03}], "in_r²SCAN": {"bader_charge_without_and_with_the_hole_e": [-0.28, -0.41], "correction_for_the_hole's_images_already_included_eV": 0.0}}, {"line": "Ir 4f7/2", "atom": "Ir6", "which_is": "surface Ir bonded to 9 Ir, and to C of the species", "atoms_like_it_with_itself": 1, "bond_lengths_ang": {"Ir": "2.67 to 2.77", "species C": [2.11]}, "height_over_the_clean_face's_outermost_heavy_atom_ang": 0.1, "binding_energy_eV": {"r²SCAN": 60.51, "RPBE": 60.52, "PBEsol": 60.52}, "shifts": [{"from": "the substrate's own line", "eV": {"r²SCAN": -0.3, "RPBE": -0.29, "PBEsol": -0.29}, "initial-state_part_in_r²SCAN_eV": -0.41, "final-state_part_in_r²SCAN_eV": 0.11}], "in_r²SCAN": {"bader_charge_without_and_with_the_hole_e": [0.07, -0.1], "correction_for_the_hole's_images_already_included_eV": 0.0}}], "agreement_of_the_functionals": {"shifts_whose_sign_they_agree_on": 6, "shifts_whose_sign_they_disagree_on": 0, "their_mean_span": "0.09 eV, or 18% of the shifts' mean size"}, "clean_face's_top_atoms'_binding_energies_in_r²SCAN_eV": ["Ir bonded to 9 Ir, 0.0 Å deep: 60.34", "Ir bonded to 12 Ir, 2.2 Å deep: 60.96"], "structure": {"about": "In Å, with z along the outward normal. The atoms with lines are numbered, and the rest of the species and the slab's nearest atoms follow.", "cell_ang": [[10.844, 0.0, 0.0], [-5.422, 9.391, 0.0], [0.0, 0.0, 21.0]], "atoms": ["Mg1 0.00 0.00 0.00", "C2 -3.48 3.61 -0.04", "C3 0.44 -1.11 2.01", "Ir4 -1.35 4.06 -2.08", "Ir5 0.00 1.72 -2.25", "Ir6 -2.73 6.44 -2.20", "C -1.16 0.53 1.96", "C 0.11 1.16 2.02", "C 1.10 0.14 2.05", "C -0.95 -0.87 1.95", "H -2.12 1.02 1.94", "H 0.30 2.22 2.06", "H 2.17 0.30 2.10", "H 0.92 -2.08 2.04", "H -1.73 -1.62 1.90", "C -2.00 3.62 -0.03", "C -1.57 4.99 -0.08", "C -2.75 5.88 -0.16", "C -3.93 4.97 -0.08", "H -4.05 2.80 0.39", "H -1.42 2.82 0.40", "H -0.62 5.33 0.30", "H -2.76 6.78 0.46", "H -4.89 5.30 0.31", "Ir -4.12 4.06 -2.08", "Ir 1.36 -0.63 -2.25", "Ir -0.02 0.15 -4.42", "Ir 1.33 2.49 -4.44", "Ir -1.38 2.51 -4.42", "Ir -1.37 8.77 -2.27", "Ir 2.69 1.71 -2.26", "Ir -4.08 7.18 -4.43", "Ir -1.39 7.18 -4.43", "Ir 1.35 4.05 -2.26", "Ir -2.73 4.84 -4.40", "Ir -1.42 -0.65 -2.26", "Ir -2.74 1.68 -2.28", "Ir 0.01 6.43 -2.29", "Ir -5.49 6.43 -2.28", "Ir -0.04 4.83 -4.42", "Ir -0.04 11.09 -2.27", "Ir 4.02 4.05 -2.27"]}, "run_times": ["the ground state of a slab in VASP, in PBEsol and then RPBE and then r²SCAN (85 atoms): 4,120 s on 16 vCPUs (AMD EPYC).", "a core hole of a slab in VASP, in PBEsol and then RPBE and then r²SCAN, 6 runs (85 atoms): 1,559 to 3,969 s each on 16 vCPUs (AMD EPYC, Intel Xeon)."]}